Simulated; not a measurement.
{"material": "amorphous Al₀.₉Mg₀.₁O₁.₄₅ on GaN", "family": "amorphous insulators on GaN and silicon carbide", "design": {"channel": "GaN", "host": "Al", "guest": "Mg", "share": 0.1, "nitrogen": 0}, "what": "one periodic stack of amorphous Al₀.₉Mg₀.₁O₁.₄₅ and GaN(0001), with two interfaces", "formula": "Al48Ga120Mg5H18N120O86", "method": "Quenched from the melt with the learned potential PET-MAD, and partly relaxed in r²SCAN with the channel's inner planes held. The barriers use this stack's line-up, HSE06 edges for the channel, and dielectric-dependent PBE0 edges for the vibrating glass. The channel is two mirrored halves, whose backs are capped with hydrogen and face each other across a gap.", "check_against_measurements": {"summary": "Barriers for holes were compared with 18 photoemission values from three groups, mostly of simple oxides on GaN. A change of insulator within one group's values was 0.63 eV off, against 1.03 eV for predicting no change, but among the metal oxides alone it was hardly better than predicting no change. Barriers for electrons failed the same check (1.6 eV off, no better than no change), and oxynitrides, the interface's own dipole and the other properties are unchecked.", "properties": {"barrier for holes": {"bar": "missed, with an error in a change of 0.63 eV, where 0.5 was allowed and predicting no change gives 1.03", "least_change_taken_as_resolved": "0.65 eV"}}, "failed": {"barrier for electrons": "an error in a change of 1.63 eV, against a bar of 0.50 and 1.60 for predicting no change"}}, "known_limit": "Against 12 measured cases on GaN and SiC, ten of this method's conduction edges were within about 0.8 eV, as often high as low. MgO's was about 3 eV too low, and that of an oxide of Al and Ti 1.5 eV too high. So a change in the barrier for electrons between insulators was no better than predicting none.", "caveats": ["By our own rule, a cell is partly crystallised if its cations' strongest Bragg peak is over half a perfect crystal's. Glassy ones have 0.15 to 0.4 of it, and some lie between.", "The hybrid's gaps of these glasses can miss those of real films by about 2 eV either way. Silica's is 9.9 eV against a measured 8.9 (Afanas'ev and Stesmans, 2000), and MgO's barriers on GaN are 2.3 eV for holes and 0.1 for electrons, against a measured 1.2 and 2.8 (Supardan and colleagues, 2019)."], "against_photoemission": "This very pair wasn't compared. In the check's Al₂O₃ on GaN, the insulator's conduction edge over the channel's valence edge is 0.13 eV above the median of 3 series of measurements (whose values span 0.8 eV), and the barrier for holes is within 0.1 eV of the median of 2 series of measurements (whose values span 0.8 eV). This design may miss by another amount.", "quench_ps": 13.8, "partly_crystallised": false, "strongest_bragg_peak_of_the_cations": 0.214, "barriers_ev": {"electrons": 2.058, "holes": 1.874}, "r2scan_gap_at_one_k_point_ev": 2.375, "largest_force_left_ev_angstrom": 0.047, "structure_from_learned_potential": {"lattice_angstrom": [[9.567, 5.524, 0.0], [-9.567, 5.524, 0.0], [0.0, 0.0, 45.219]], "sites_fractional": [["Ga", 0.0093, 0.5004, 0.6214], ["Ga", 0.1694, 0.8262, 0.6203], ["Ga", 0.0081, 0.0031, 0.6177], ["Ga", 0.1759, 0.3368, 0.6199], ["Ga", 0.3411, 0.6769, 0.6234], ["Ga", 0.3376, 0.1662, 0.6202], ["Ga", 0.5092, 0.4986, 0.6204], ["Ga", 0.6691, 0.8335, 0.6209], ["Ga", 0.5127, 0.0102, 0.6214], ["Ga", 0.6799, 0.3373, 0.6189], ["Ga", 0.8339, 0.6692, 0.6187], ["Ga", 0.8411, 0.1712, 0.6187], ["N", 0.1739, 0.6654, 0.6059], ["N", 0.3371, 0.9976, 0.6077], ["N", 0.1744, 0.1703, 0.6054], ["N", 0.3432, 0.5076, 0.6085], ["N", 0.5055, 0.84, 0.6072], ["N", 0.5065, 0.3311, 0.6063], ["N", 0.6676, 0.6673, 0.6053], ["N", 0.8384, 0.0007, 0.6065], ["N", 0.6758, 0.1708, 0.6047], ["N", 0.8452, 0.5073, 0.6062], ["N", 0.0059, 0.8344, 0.6057], ["N", 0.0089, 0.3353, 0.6056], ["Ga", 0.1677, 0.6661, 0.5632], ["Ga", 0.3339, 0.9993, 0.5637], ["Ga", 0.1679, 0.1676, 0.5625], ["Ga", 0.335, 0.5022, 0.564], ["Ga", 0.5001, 0.8339, 0.5638], ["Ga", 0.5008, 0.3332, 0.563], ["Ga", 0.6665, 0.6669, 0.5626], ["Ga", 0.8333, 0.9997, 0.563], ["Ga", 0.6672, 0.1667, 0.5623], ["Ga", 0.8357, 0.5013, 0.563], ["Ga", 0.001, 0.833, 0.5626], ["Ga", 0.0011, 0.3339, 0.5628], ["N", 0.0, 0.5, 0.5489], ["N", 0.1667, 0.8333, 0.5489], ["N", 0.0, 0.0, 0.5489], ["N", 0.1667, 0.3333, 0.5489], ["N", 0.3333, 0.6667, 0.5489], ["N", 0.3333, 0.1667, 0.5489], ["N", 0.5, 0.5, 0.5489], ["N", 0.6667, 0.8333, 0.5489], ["N", 0.5, 0.0, 0.5489], ["N", 0.6667, 0.3333, 0.5489], ["N", 0.8333, 0.6667, 0.5489], ["N", 0.8333, 0.1667, 0.5489], ["Ga", 0.0, 0.5, 0.5056], ["Ga", 0.1667, 0.8333, 0.5056], ["Ga", 0.0, 0.0, 0.5056], ["Ga", 0.1667, 0.3333, 0.5056], ["Ga", 0.3333, 0.6667, 0.5056], ["Ga", 0.3333, 0.1667, 0.5056], ["Ga", 0.5, 0.5, 0.5056], ["Ga", 0.6667, 0.8333, 0.5056], ["Ga", 0.5, 0.0, 0.5056], ["Ga", 0.6667, 0.3333, 0.5056], ["Ga", 0.8333, 0.6667, 0.5056], ["Ga", 0.8333, 0.1667, 0.5056], ["N", 0.1667, 0.6667, 0.4915], ["N", 0.3333, 1.0, 0.4915], ["N", 0.1667, 0.1667, 0.4915], ["N", 0.3333, 0.5, 0.4915], ["N", 0.5, 0.8333, 0.4915], ["N", 0.5, 0.3333, 0.4915], ["N", 0.6667, 0.6667, 0.4915], ["N", 0.8333, 1.0, 0.4915], ["N", 0.6667, 0.1667, 0.4915], ["N", 0.8333, 0.5, 0.4915], ["N", 0.0, 0.8333, 0.4915], ["N", 1.0, 0.3333, 0.4915], ["Ga", 0.1667, 0.6667, 0.4482], ["Ga", 0.3333, 1.0, 0.4482], ["Ga", 0.1667, 0.1667, 0.4482], ["Ga", 0.3333, 0.5, 0.4482], ["Ga", 0.5, 0.8333, 0.4482], ["Ga", 0.5, 0.3333, 0.4482], ["Ga", 0.6667, 0.6667, 0.4482], ["Ga", 0.8333, 1.0, 0.4482], ["Ga", 0.6667, 0.1667, 0.4482], ["Ga", 0.8333, 0.5, 0.4482], ["Ga", 0.0, 0.8333, 0.4482], ["Ga", 1.0, 0.3333, 0.4482], ["N", 0.0, 0.5, 0.434], ["N", 0.1667, 0.8333, 0.434], ["N", 0.0, 0.0, 0.434], ["N", 0.1667, 0.3333, 0.434], ["N", 0.3333, 0.6667, 0.434], ["N", 0.3333, 0.1667, 0.434], ["N", 0.5, 0.5, 0.434], ["N", 0.6667, 0.8333, 0.434], ["N", 0.5, 0.0, 0.434], ["N", 0.6667, 0.3333, 0.434], ["N", 0.8333, 0.6667, 0.434], ["N", 0.8333, 0.1667, 0.434], ["Ga", 0.0, 0.5, 0.3907], ["Ga", 0.1667, 0.8333, 0.3907], ["Ga", 0.0, 0.0, 0.3907], ["Ga", 0.1667, 0.3333, 0.3907], ["Ga", 0.3333, 0.6667, 0.3907], ["Ga", 0.3333, 0.1667, 0.3907], ["Ga", 0.5, 0.5, 0.3907], ["Ga", 0.6667, 0.8333, 0.3907], ["Ga", 0.5, 0.0, 0.3907], ["Ga", 0.6667, 0.3333, 0.3907], ["Ga", 0.8333, 0.6667, 0.3907], ["Ga", 0.8333, 0.1667, 0.3907], ["N", 0.1667, 0.6667, 0.3766], ["N", 0.3333, 1.0, 0.3766], ["N", 0.1667, 0.1667, 0.3766], ["N", 0.3333, 0.5, 0.3766], ["N", 0.5, 0.8333, 0.3766], ["N", 0.5, 0.3333, 0.3766], ["N", 0.6667, 0.6667, 0.3766], ["N", 0.8333, 1.0, 0.3766], ["N", 0.6667, 0.1667, 0.3766], ["N", 0.8333, 0.5, 0.3766], ["N", 0.0, 0.8333, 0.3766], ["N", 1.0, 0.3333, 0.3766], ["H", 0.3333, 1.0, 0.354], ["H", 0.1667, 0.1667, 0.354], ["H", 0.3333, 0.5, 0.354], ["H", 0.5, 0.8333, 0.354], ["H", 0.6667, 0.6667, 0.354], ["H", 0.6667, 0.1667, 0.354], ["H", 0.8333, 0.5, 0.354], ["H", 0.0, 0.8333, 0.354], ["H", 1.0, 0.3333, 0.354], ["Ga", 0.9938, 0.5006, 0.9969], ["Ga", 0.1703, 0.829, 0.001], ["Ga", 0.9971, 0.9995, 0.0026], ["Ga", 0.1588, 0.3351, 0.0012], ["Ga", 0.3368, 0.6619, 0.0001], ["Ga", 0.3226, 0.162, 0.9979], ["Ga", 0.4991, 0.4929, 0.9997], ["Ga", 0.6675, 0.8316, 0.9995], ["Ga", 0.4942, 0.9945, 0.0021], ["Ga", 0.6579, 0.3271, 0.0027], ["Ga", 0.8371, 0.6719, 0.9974], ["Ga", 0.8243, 0.1644, 0.9992], ["N", 0.1671, 0.6594, 0.0138], ["N", 0.3301, 0.0005, 0.014], ["N", 0.1625, 0.1677, 0.0152], ["N", 0.3344, 0.497, 0.0138], ["N", 0.5007, 0.8306, 0.0143], ["N", 0.4895, 0.3267, 0.0146], ["N", 0.6663, 0.6632, 0.0131], ["N", 0.8277, 0.9993, 0.0144], ["N", 0.6596, 0.1617, 0.0157], ["N", 0.8264, 0.5, 0.0129], ["N", 0.0036, 0.8332, 0.0144], ["N", 0.9887, 0.3336, 0.0136], ["Ga", 0.1665, 0.6647, 0.0571], ["Ga", 0.3327, 0.0009, 0.0574], ["Ga", 0.1671, 0.1671, 0.0577], ["Ga", 0.3338, 0.4997, 0.0574], ["Ga", 0.5005, 0.8329, 0.0576], ["Ga", 0.4978, 0.3324, 0.0576], ["Ga", 0.6672, 0.6661, 0.0568], ["Ga", 0.8321, 0.0002, 0.0575], ["Ga", 0.6665, 0.166, 0.0581], ["Ga", 0.8333, 0.5008, 0.0566], ["Ga", 0.0003, 0.8328, 0.0575], ["Ga", 0.9978, 0.3338, 0.0569], ["N", 0.0, 0.5, 0.0716], ["N", 0.1667, 0.8333, 0.0716], ["N", 0.0, 0.0, 0.0716], ["N", 0.1667, 0.3333, 0.0716], ["N", 0.3333, 0.6667, 0.0716], ["N", 0.3333, 0.1667, 0.0716], ["N", 0.5, 0.5, 0.0716], ["N", 0.6667, 0.8333, 0.0716], ["N", 0.5, 0.0, 0.0716], ["N", 0.6667, 0.3333, 0.0716], ["N", 0.8333, 0.6667, 0.0716], ["N", 0.8333, 0.1667, 0.0716], ["Ga", 0.0, 0.5, 0.1149], ["Ga", 0.1667, 0.8333, 0.1149], ["Ga", 0.0, 0.0, 0.1149], ["Ga", 0.1667, 0.3333, 0.1149], ["Ga", 0.3333, 0.6667, 0.1149], ["Ga", 0.3333, 0.1667, 0.1149], ["Ga", 0.5, 0.5, 0.1149], ["Ga", 0.6667, 0.8333, 0.1149], ["Ga", 0.5, 0.0, 0.1149], ["Ga", 0.6667, 0.3333, 0.1149], ["Ga", 0.8333, 0.6667, 0.1149], ["Ga", 0.8333, 0.1667, 0.1149], ["N", 0.1667, 0.6667, 0.129], ["N", 0.3333, 1.0, 0.129], ["N", 0.1667, 0.1667, 0.129], ["N", 0.3333, 0.5, 0.129], ["N", 0.5, 0.8333, 0.129], ["N", 0.5, 0.3333, 0.129], ["N", 0.6667, 0.6667, 0.129], ["N", 0.8333, 1.0, 0.129], ["N", 0.6667, 0.1667, 0.129], ["N", 0.8333, 0.5, 0.129], ["N", 0.0, 0.8333, 0.129], ["N", 1.0, 0.3333, 0.129], ["Ga", 0.1667, 0.6667, 0.1723], ["Ga", 0.3333, 1.0, 0.1723], ["Ga", 0.1667, 0.1667, 0.1723], ["Ga", 0.3333, 0.5, 0.1723], ["Ga", 0.5, 0.8333, 0.1723], ["Ga", 0.5, 0.3333, 0.1723], ["Ga", 0.6667, 0.6667, 0.1723], ["Ga", 0.8333, 1.0, 0.1723], ["Ga", 0.6667, 0.1667, 0.1723], ["Ga", 0.8333, 0.5, 0.1723], ["Ga", 0.0, 0.8333, 0.1723], ["Ga", 1.0, 0.3333, 0.1723], ["N", 0.0, 0.5, 0.1865], ["N", 0.1667, 0.8333, 0.1865], ["N", 0.0, 0.0, 0.1865], ["N", 0.1667, 0.3333, 0.1865], ["N", 0.3333, 0.6667, 0.1865], ["N", 0.3333, 0.1667, 0.1865], ["N", 0.5, 0.5, 0.1865], ["N", 0.6667, 0.8333, 0.1865], ["N", 0.5, 0.0, 0.1865], ["N", 0.6667, 0.3333, 0.1865], ["N", 0.8333, 0.6667, 0.1865], ["N", 0.8333, 0.1667, 0.1865], ["Ga", 0.0, 0.5, 0.2297], ["Ga", 0.1667, 0.8333, 0.2297], ["Ga", 0.0, 0.0, 0.2297], ["Ga", 0.1667, 0.3333, 0.2297], ["Ga", 0.3333, 0.6667, 0.2297], ["Ga", 0.3333, 0.1667, 0.2297], ["Ga", 0.5, 0.5, 0.2297], ["Ga", 0.6667, 0.8333, 0.2297], ["Ga", 0.5, 0.0, 0.2297], ["Ga", 0.6667, 0.3333, 0.2297], ["Ga", 0.8333, 0.6667, 0.2297], ["Ga", 0.8333, 0.1667, 0.2297], ["N", 0.1667, 0.6667, 0.2439], ["N", 0.3333, 1.0, 0.2439], ["N", 0.1667, 0.1667, 0.2439], ["N", 0.3333, 0.5, 0.2439], ["N", 0.5, 0.8333, 0.2439], ["N", 0.5, 0.3333, 0.2439], ["N", 0.6667, 0.6667, 0.2439], ["N", 0.8333, 1.0, 0.2439], ["N", 0.6667, 0.1667, 0.2439], ["N", 0.8333, 0.5, 0.2439], ["N", 0.0, 0.8333, 0.2439], ["N", 1.0, 0.3333, 0.2439], ["H", 0.3333, 1.0, 0.2665], ["H", 0.1667, 0.1667, 0.2665], ["H", 0.3333, 0.5, 0.2665], ["H", 0.5, 0.8333, 0.2665], ["H", 0.6667, 0.6667, 0.2665], ["H", 0.6667, 0.1667, 0.2665], ["H", 0.8333, 0.5, 0.2665], ["H", 0.0, 0.8333, 0.2665], ["H", 1.0, 0.3333, 0.2665], ["O", 0.767, 0.2997, 0.8492], ["Al", 0.429, 0.1041, 0.683], ["O", 0.5227, 0.6417, 0.7058], ["Al", 0.2001, 0.8957, 0.7184], ["O", 0.8883, 0.7243, 0.7541], ["Al", 0.3035, 0.0883, 0.8443], ["O", 0.8191, 0.857, 0.8092], ["Al", 0.7202, 0.209, 0.6838], ["O", 0.9968, 0.2381, 0.8641], ["O", 0.9907, 0.6475, 0.9063], ["O", 0.2442, 0.2032, 0.8353], ["Al", 0.0741, 0.1525, 0.8435], ["Al", 0.3519, 0.6804, 0.8236], ["O", 0.8878, 0.3317, 0.7049], ["Al", 0.0243, 0.3247, 0.682], ["Al", 0.8554, 0.8759, 0.9403], ["Al", 0.8404, 0.9515, 0.8831], ["O", 0.7567, 0.5476, 0.8183], ["O", 0.194, 0.8021, 0.9608], ["Al", 0.8262, 0.7311, 0.8293], ["O", 0.9876, 0.1698, 0.812], ["O", 0.41, 0.6713, 0.8595], ["Al", 0.9965, 0.8247, 0.6707], ["O", 0.827, 0.7089, 0.6588], ["Al", 0.4905, 0.525, 0.7347], ["Al", 0.115, 0.539, 0.797], ["O", 0.5695, 0.2483, 0.7011], ["Al", 0.286, 0.2228, 0.7402], ["Al", 0.259, 0.0968, 0.9142], ["O", 0.4677, 0.9994, 0.7867], ["O", 0.0997, 0.9201, 0.9221], ["O", 0.7241, 0.086, 0.8189], ["Al", 0.311, 0.4156, 0.7918], ["O", 0.3822, 0.1826, 0.7678], ["O", 0.1181, 0.7714, 0.6604], ["Mg", 0.4908, 0.8601, 0.6964], ["O", 0.9839, 0.7652, 0.8487], ["O", 0.8523, 0.1867, 0.6596], ["O", 0.2117, 0.6987, 0.8443], ["O", 0.3289, 0.7948, 0.9066], ["Al", 0.0376, 0.7461, 0.9396], ["O", 0.667, 0.6607, 0.8517], ["Al", 0.5858, 0.1224, 0.8147], ["O", 0.588, 0.4118, 0.8698], ["O", 0.2048, 0.5128, 0.7057], ["O", 0.6502, 0.2921, 0.7962], ["O", 0.0526, 0.4861, 0.6606], ["Al", 0.7784, 0.0421, 0.7415], ["Al", 0.311, 0.0016, 0.7814], ["Al", 0.7013, 0.9169, 0.8081], ["O", 0.5205, 0.791, 0.809], ["O", 0.3785, 0.5361, 0.7609], ["Al", 0.5869, 0.4866, 0.8376], ["O", 0.2295, 0.0082, 0.8778], ["Al", 0.1677, 0.6366, 0.6833], ["O", 0.1891, 0.3234, 0.6612], ["Al", 0.5541, 0.3633, 0.9368], ["O", 0.4707, 0.9719, 0.9601], ["Al", 0.1219, 0.7732, 0.8268], ["O", 0.4653, 0.4172, 0.8073], ["O", 0.9324, 0.0172, 0.7526], ["O", 0.3562, 0.9454, 0.7009], ["Al", 0.269, 0.603, 0.7416], ["O", 0.7098, 0.5566, 0.7048], ["O", 0.7584, 0.1524, 0.9604], ["O", 0.1944, 0.2633, 0.7687], ["O", 0.7253, 0.4476, 0.9205], ["Al", 0.8849, 0.2394, 0.8339], ["O", 0.6658, 0.8338, 0.6613], ["O", 0.4114, 0.7777, 0.7369], ["O", 0.2695, 0.1499, 0.9578], ["O", 0.974, 0.5412, 0.9584], ["Al", 0.5905, 0.1327, 0.9451], ["O", 0.6623, 0.9325, 0.7681], ["O", 0.5884, 0.2702, 0.9644], ["O", 0.0435, 0.6614, 0.7958], ["Al", 0.6208, 0.4095, 0.6814], ["O", 0.888, 0.2148, 0.7578], ["Al", 0.5759, 0.7323, 0.872], ["O", 0.5678, 0.6536, 0.9064], ["Mg", 0.8331, 0.0116, 0.6814], ["O", 0.3891, 0.683, 0.9587], ["Al", 0.5258, 0.6537, 0.9431], ["O", 0.8794, 0.4974, 0.7507], ["Al", 0.3439, 0.8091, 0.9436], ["Al", 0.7993, 0.4134, 0.8189], ["Al", 0.0393, 0.8752, 0.8836], ["Al", 0.9041, 0.4772, 0.9229], ["O", 0.3236, 0.1558, 0.6615], ["Al", 0.4705, 0.8407, 0.7735], ["Al", 0.9362, 0.3789, 0.7418], ["O", 0.9924, 0.9955, 0.8638], ["O", 0.3384, 0.7015, 0.6645], ["Al", 0.6822, 0.7023, 0.6844], ["O", 0.4469, 0.2121, 0.9144], ["O", 0.0298, 0.9966, 0.6592], ["O", 0.3759, 0.367, 0.7168], ["O", 0.5475, 0.0679, 0.6611], ["O", 0.8866, 0.7393, 0.958], ["O", 0.6528, 0.1422, 0.9093], ["O", 0.6972, 0.049, 0.7078], ["Al", 0.01, 0.1708, 0.774], ["O", 0.5347, 0.4909, 0.6613], ["O", 0.6916, 0.9057, 0.8638], ["Al", 0.5308, 0.3366, 0.7819], ["O", 0.4791, 0.1322, 0.8422], ["Mg", 0.6003, 0.2439, 0.8787], ["O", 0.8502, 0.8071, 0.9011], ["O", 0.9366, 0.3315, 0.9147], ["O", 0.156, 0.2059, 0.9106], ["O", 0.1323, 0.6971, 0.7206], ["O", 0.0247, 0.1737, 0.699], ["Al", 0.1618, 0.1526, 0.6809], ["Al", 0.8093, 0.159, 0.9231], ["O", 0.0281, 0.8542, 0.708], ["O", 0.7188, 0.3576, 0.6587], ["Al", 0.0876, 0.3265, 0.898], ["Mg", 0.7153, 0.5906, 0.8943], ["O", 0.1797, 0.8881, 0.7575], ["O", 0.1964, 0.4981, 0.8942], ["O", 0.5174, 0.4919, 0.9565], ["O", 0.8488, 0.0277, 0.9171], ["Mg", 0.3539, 0.4918, 0.6834], ["O", 0.103, 0.485, 0.7593], ["O", 0.7906, 0.8493, 0.7087], ["O", 0.2386, 0.4909, 0.8144], ["O", 0.2252, 0.0927, 0.7136], ["Al", 0.9173, 0.8723, 0.7339], ["Al", 0.0362, 0.6915, 0.7567], ["Al", 0.7672, 0.5565, 0.7406], ["O", 0.2879, 0.7074, 0.7872], ["Al", 0.1279, 0.1787, 0.9492], ["O", 0.1346, 0.327, 0.9619], ["O", 0.9512, 0.4019, 0.8114], ["O", 0.9803, 0.0216, 0.9625], ["Al", 0.2677, 0.6626, 0.8808], ["O", 0.5993, 0.4764, 0.7564], ["O", 0.6802, 0.8048, 0.9581], ["O", 0.226, 0.9518, 0.8162]]}, "structure_after_r2scan": {"lattice_angstrom": [[9.567, 5.524, 0.0], [-9.567, 5.524, 0.0], [0.0, 0.0, 45.219]], "sites_fractional": [["Ga", 0.0081, 0.501, 0.6215], ["Ga", 0.168, 0.827, 0.6205], ["Ga", 0.0072, 0.0039, 0.6179], ["Ga", 0.1747, 0.3375, 0.6201], ["Ga", 0.3397, 0.6782, 0.6237], ["Ga", 0.3363, 0.1668, 0.6205], ["Ga", 0.508, 0.4989, 0.6207], ["Ga", 0.6675, 0.8335, 0.6211], ["Ga", 0.5112, 0.0114, 0.6217], ["Ga", 0.6787, 0.3379, 0.6191], ["Ga", 0.8327, 0.6701, 0.619], ["Ga", 0.8399, 0.172, 0.6189], ["N", 0.1726, 0.6663, 0.6061], ["N", 0.3358, 0.9982, 0.6078], ["N", 0.1736, 0.1711, 0.6055], ["N", 0.3425, 0.5085, 0.6086], ["N", 0.5045, 0.841, 0.6074], ["N", 0.5054, 0.3316, 0.6064], ["N", 0.6666, 0.6677, 0.6053], ["N", 0.8373, 0.0013, 0.6067], ["N", 0.6748, 0.1716, 0.6048], ["N", 0.8442, 0.5083, 0.6063], ["N", 0.0049, 0.8351, 0.6057], ["N", 0.008, 0.3361, 0.6056], ["Ga", 0.1676, 0.6663, 0.5634], ["Ga", 0.3337, 0.9994, 0.5639], ["Ga", 0.168, 0.1678, 0.5626], ["Ga", 0.335, 0.5024, 0.5642], ["Ga", 0.5, 0.8342, 0.564], ["Ga", 0.5006, 0.3331, 0.5632], ["Ga", 0.6663, 0.6669, 0.5628], ["Ga", 0.8331, 0.9998, 0.5632], ["Ga", 0.6672, 0.1668, 0.5625], ["Ga", 0.8356, 0.5015, 0.5632], ["Ga", 0.0009, 0.8331, 0.5628], ["Ga", 0.0012, 0.3341, 0.5629], ["N", 0.0, 0.5, 0.5489], ["N", 0.1667, 0.8333, 0.5489], ["N", 0.0, 0.0, 0.5489], ["N", 0.1667, 0.3333, 0.5489], ["N", 0.3333, 0.6667, 0.5489], ["N", 0.3333, 0.1667, 0.5489], ["N", 0.5, 0.5, 0.5489], ["N", 0.6667, 0.8333, 0.5489], ["N", 0.5, 0.0, 0.5489], ["N", 0.6667, 0.3333, 0.5489], ["N", 0.8333, 0.6667, 0.5489], ["N", 0.8333, 0.1667, 0.5489], ["Ga", 0.0, 0.5, 0.5056], ["Ga", 0.1667, 0.8333, 0.5056], ["Ga", 0.0, 0.0, 0.5056], ["Ga", 0.1667, 0.3333, 0.5056], ["Ga", 0.3333, 0.6667, 0.5056], ["Ga", 0.3333, 0.1667, 0.5056], ["Ga", 0.5, 0.5, 0.5056], ["Ga", 0.6667, 0.8333, 0.5056], ["Ga", 0.5, 0.0, 0.5056], ["Ga", 0.6667, 0.3333, 0.5056], ["Ga", 0.8333, 0.6667, 0.5056], ["Ga", 0.8333, 0.1667, 0.5056], ["N", 0.1667, 0.6667, 0.4915], ["N", 0.3333, 1.0, 0.4915], ["N", 0.1667, 0.1667, 0.4915], ["N", 0.3333, 0.5, 0.4915], ["N", 0.5, 0.8333, 0.4915], ["N", 0.5, 0.3333, 0.4915], ["N", 0.6667, 0.6667, 0.4915], ["N", 0.8333, 1.0, 0.4915], ["N", 0.6667, 0.1667, 0.4915], ["N", 0.8333, 0.5, 0.4915], ["N", 0.0, 0.8333, 0.4915], ["N", 1.0, 0.3333, 0.4915], ["Ga", 0.1667, 0.6667, 0.4482], ["Ga", 0.3333, 1.0, 0.4482], ["Ga", 0.1667, 0.1667, 0.4482], ["Ga", 0.3333, 0.5, 0.4482], ["Ga", 0.5, 0.8333, 0.4482], ["Ga", 0.5, 0.3333, 0.4482], ["Ga", 0.6667, 0.6667, 0.4482], ["Ga", 0.8333, 1.0, 0.4482], ["Ga", 0.6667, 0.1667, 0.4482], ["Ga", 0.8333, 0.5, 0.4482], ["Ga", 0.0, 0.8333, 0.4482], ["Ga", 1.0, 0.3333, 0.4482], ["N", 0.0, 0.5, 0.434], ["N", 0.1667, 0.8333, 0.434], ["N", 0.0, 0.0, 0.434], ["N", 0.1667, 0.3333, 0.434], ["N", 0.3333, 0.6667, 0.434], ["N", 0.3333, 0.1667, 0.434], ["N", 0.5, 0.5, 0.434], ["N", 0.6667, 0.8333, 0.434], ["N", 0.5, 0.0, 0.434], ["N", 0.6667, 0.3333, 0.434], ["N", 0.8333, 0.6667, 0.434], ["N", 0.8333, 0.1667, 0.434], ["Ga", 0.0, 0.5, 0.3907], ["Ga", 0.1667, 0.8333, 0.3907], ["Ga", 0.0, 0.0, 0.3907], ["Ga", 0.1667, 0.3333, 0.3907], ["Ga", 0.3333, 0.6667, 0.3907], ["Ga", 0.3333, 0.1667, 0.3907], ["Ga", 0.5, 0.5, 0.3907], ["Ga", 0.6667, 0.8333, 0.3907], ["Ga", 0.5, 0.0, 0.3907], ["Ga", 0.6667, 0.3333, 0.3907], ["Ga", 0.8333, 0.6667, 0.3907], ["Ga", 0.8333, 0.1667, 0.3907], ["N", 0.1667, 0.6667, 0.3766], ["N", 0.3333, 1.0, 0.3766], ["N", 0.1667, 0.1667, 0.3766], ["N", 0.3333, 0.5, 0.3766], ["N", 0.5, 0.8333, 0.3766], ["N", 0.5, 0.3333, 0.3766], ["N", 0.6667, 0.6667, 0.3766], ["N", 0.8333, 1.0, 0.3766], ["N", 0.6667, 0.1667, 0.3766], ["N", 0.8333, 0.5, 0.3766], ["N", 0.0, 0.8333, 0.3766], ["N", 1.0, 0.3333, 0.3766], ["H", 0.3333, 1.0, 0.354], ["H", 0.1667, 0.1667, 0.354], ["H", 0.3333, 0.5, 0.354], ["H", 0.5, 0.8333, 0.354], ["H", 0.6667, 0.6667, 0.354], ["H", 0.6667, 0.1667, 0.354], ["H", 0.8333, 0.5, 0.354], ["H", 0.0, 0.8333, 0.354], ["H", 1.0, 0.3333, 0.354], ["Ga", 0.9911, 0.4984, 0.9974], ["Ga", 0.1673, 0.828, 0.0006], ["Ga", 0.9952, 0.999, 0.0025], ["Ga", 0.1567, 0.3344, 0.0015], ["Ga", 0.3343, 0.6611, 0.9999], ["Ga", 0.3206, 0.1618, 0.9975], ["Ga", 0.4976, 0.4929, 0.9997], ["Ga", 0.6653, 0.8309, 0.9994], ["Ga", 0.4919, 0.9931, 0.0023], ["Ga", 0.6551, 0.3263, 0.0024], ["Ga", 0.8359, 0.6712, 0.9971], ["Ga", 0.8225, 0.164, 0.9994], ["N", 0.1654, 0.6593, 0.0137], ["N", 0.3276, 0.9996, 0.0138], ["N", 0.1609, 0.1669, 0.0151], ["N", 0.3328, 0.4968, 0.0138], ["N", 0.4987, 0.8295, 0.0143], ["N", 0.4873, 0.3263, 0.0146], ["N", 0.6654, 0.6633, 0.013], ["N", 0.8257, 0.9985, 0.0144], ["N", 0.6573, 0.1612, 0.0156], ["N", 0.8235, 0.499, 0.0131], ["N", 0.0018, 0.8327, 0.0142], ["N", 0.9869, 0.3323, 0.0141], ["Ga", 0.1663, 0.6649, 0.057], ["Ga", 0.3322, 0.0009, 0.0572], ["Ga", 0.1668, 0.167, 0.0576], ["Ga", 0.3337, 0.4997, 0.0573], ["Ga", 0.5004, 0.8327, 0.0575], ["Ga", 0.4974, 0.3322, 0.0574], ["Ga", 0.6672, 0.6661, 0.0566], ["Ga", 0.8318, 0.0001, 0.0574], ["Ga", 0.6661, 0.1661, 0.0581], ["Ga", 0.8326, 0.5007, 0.0566], ["Ga", 0.0002, 0.8328, 0.0573], ["Ga", 0.9975, 0.3335, 0.057], ["N", 0.0, 0.5, 0.0716], ["N", 0.1667, 0.8333, 0.0716], ["N", 0.0, 0.0, 0.0716], ["N", 0.1667, 0.3333, 0.0716], ["N", 0.3333, 0.6667, 0.0716], ["N", 0.3333, 0.1667, 0.0716], ["N", 0.5, 0.5, 0.0716], ["N", 0.6667, 0.8333, 0.0716], ["N", 0.5, 0.0, 0.0716], ["N", 0.6667, 0.3333, 0.0716], ["N", 0.8333, 0.6667, 0.0716], ["N", 0.8333, 0.1667, 0.0716], ["Ga", 0.0, 0.5, 0.1149], ["Ga", 0.1667, 0.8333, 0.1149], ["Ga", 0.0, 0.0, 0.1149], ["Ga", 0.1667, 0.3333, 0.1149], ["Ga", 0.3333, 0.6667, 0.1149], ["Ga", 0.3333, 0.1667, 0.1149], ["Ga", 0.5, 0.5, 0.1149], ["Ga", 0.6667, 0.8333, 0.1149], ["Ga", 0.5, 0.0, 0.1149], ["Ga", 0.6667, 0.3333, 0.1149], ["Ga", 0.8333, 0.6667, 0.1149], ["Ga", 0.8333, 0.1667, 0.1149], ["N", 0.1667, 0.6667, 0.129], ["N", 0.3333, 1.0, 0.129], ["N", 0.1667, 0.1667, 0.129], ["N", 0.3333, 0.5, 0.129], ["N", 0.5, 0.8333, 0.129], ["N", 0.5, 0.3333, 0.129], ["N", 0.6667, 0.6667, 0.129], ["N", 0.8333, 1.0, 0.129], ["N", 0.6667, 0.1667, 0.129], ["N", 0.8333, 0.5, 0.129], ["N", 0.0, 0.8333, 0.129], ["N", 1.0, 0.3333, 0.129], ["Ga", 0.1667, 0.6667, 0.1723], ["Ga", 0.3333, 1.0, 0.1723], ["Ga", 0.1667, 0.1667, 0.1723], ["Ga", 0.3333, 0.5, 0.1723], ["Ga", 0.5, 0.8333, 0.1723], ["Ga", 0.5, 0.3333, 0.1723], ["Ga", 0.6667, 0.6667, 0.1723], ["Ga", 0.8333, 1.0, 0.1723], ["Ga", 0.6667, 0.1667, 0.1723], ["Ga", 0.8333, 0.5, 0.1723], ["Ga", 0.0, 0.8333, 0.1723], ["Ga", 1.0, 0.3333, 0.1723], ["N", 0.0, 0.5, 0.1865], ["N", 0.1667, 0.8333, 0.1865], ["N", 0.0, 0.0, 0.1865], ["N", 0.1667, 0.3333, 0.1865], ["N", 0.3333, 0.6667, 0.1865], ["N", 0.3333, 0.1667, 0.1865], ["N", 0.5, 0.5, 0.1865], ["N", 0.6667, 0.8333, 0.1865], ["N", 0.5, 0.0, 0.1865], ["N", 0.6667, 0.3333, 0.1865], ["N", 0.8333, 0.6667, 0.1865], ["N", 0.8333, 0.1667, 0.1865], ["Ga", 0.0, 0.5, 0.2297], ["Ga", 0.1667, 0.8333, 0.2297], ["Ga", 0.0, 0.0, 0.2297], ["Ga", 0.1667, 0.3333, 0.2297], ["Ga", 0.3333, 0.6667, 0.2297], ["Ga", 0.3333, 0.1667, 0.2297], ["Ga", 0.5, 0.5, 0.2297], ["Ga", 0.6667, 0.8333, 0.2297], ["Ga", 0.5, 0.0, 0.2297], ["Ga", 0.6667, 0.3333, 0.2297], ["Ga", 0.8333, 0.6667, 0.2297], ["Ga", 0.8333, 0.1667, 0.2297], ["N", 0.1667, 0.6667, 0.2439], ["N", 0.3333, 1.0, 0.2439], ["N", 0.1667, 0.1667, 0.2439], ["N", 0.3333, 0.5, 0.2439], ["N", 0.5, 0.8333, 0.2439], ["N", 0.5, 0.3333, 0.2439], ["N", 0.6667, 0.6667, 0.2439], ["N", 0.8333, 1.0, 0.2439], ["N", 0.6667, 0.1667, 0.2439], ["N", 0.8333, 0.5, 0.2439], ["N", 0.0, 0.8333, 0.2439], ["N", 1.0, 0.3333, 0.2439], ["H", 0.3333, 1.0, 0.2665], ["H", 0.1667, 0.1667, 0.2665], ["H", 0.3333, 0.5, 0.2665], ["H", 0.5, 0.8333, 0.2665], ["H", 0.6667, 0.6667, 0.2665], ["H", 0.6667, 0.1667, 0.2665], ["H", 0.8333, 0.5, 0.2665], ["H", 0.0, 0.8333, 0.2665], ["H", 1.0, 0.3333, 0.2665], ["O", 0.7601, 0.2973, 0.8489], ["Al", 0.4276, 0.1076, 0.6834], ["O", 0.5196, 0.6398, 0.7062], ["Al", 0.1955, 0.8971, 0.7182], ["O", 0.8835, 0.7261, 0.7543], ["Al", 0.2989, 0.0923, 0.8432], ["O", 0.8135, 0.8582, 0.8089], ["Al", 0.7188, 0.2117, 0.6838], ["O", 0.9946, 0.2446, 0.8638], ["O", 0.9869, 0.6459, 0.907], ["O", 0.2386, 0.2068, 0.8346], ["Al", 0.0692, 0.1571, 0.8432], ["Al", 0.3473, 0.6802, 0.8233], ["O", 0.885, 0.334, 0.7049], ["Al", 0.0237, 0.3289, 0.6826], ["Al", 0.8507, 0.8771, 0.9401], ["Al", 0.832, 0.9522, 0.8834], ["O", 0.7539, 0.5494, 0.8181], ["O", 0.1887, 0.8015, 0.9602], ["Al", 0.8214, 0.7325, 0.8287], ["O", 0.9821, 0.1727, 0.8119], ["O", 0.4034, 0.6676, 0.8592], ["Al", 0.9938, 0.8265, 0.6709], ["O", 0.8247, 0.7123, 0.6588], ["Al", 0.4833, 0.523, 0.7352], ["Al", 0.1094, 0.5389, 0.7969], ["O", 0.569, 0.2521, 0.7013], ["Al", 0.2782, 0.2213, 0.7404], ["Al", 0.2552, 0.1049, 0.9131], ["O", 0.4622, 0.9987, 0.7865], ["O", 0.0973, 0.9258, 0.9211], ["O", 0.7183, 0.0841, 0.8187], ["Al", 0.3045, 0.4126, 0.7926], ["O", 0.3767, 0.1826, 0.7677], ["O", 0.116, 0.7743, 0.6605], ["Mg", 0.4868, 0.8619, 0.6971], ["O", 0.9799, 0.77, 0.8487], ["O", 0.8499, 0.1887, 0.6596], ["O", 0.2088, 0.7026, 0.8442], ["O", 0.3296, 0.799, 0.9061], ["Al", 0.0364, 0.7548, 0.9383], ["O", 0.6623, 0.6624, 0.8513], ["Al", 0.5811, 0.1218, 0.8144], ["O", 0.5909, 0.4146, 0.8692], ["O", 0.1997, 0.5115, 0.7057], ["O", 0.6455, 0.2916, 0.7959], ["O", 0.0508, 0.488, 0.6607], ["Al", 0.7737, 0.0425, 0.7412], ["Al", 0.3065, 0.002, 0.7811], ["Al", 0.6958, 0.9172, 0.8066], ["O", 0.5157, 0.7912, 0.8087], ["O", 0.3718, 0.533, 0.7614], ["Al", 0.5842, 0.4881, 0.8372], ["O", 0.2244, 0.0158, 0.8769], ["Al", 0.1645, 0.6378, 0.6837], ["O", 0.187, 0.3243, 0.6613], ["Al", 0.5492, 0.3633, 0.9366], ["O", 0.4671, 0.9694, 0.9604], ["Al", 0.1171, 0.7752, 0.8267], ["O", 0.462, 0.4168, 0.8071], ["O", 0.9278, 0.0186, 0.7527], ["O", 0.3539, 0.949, 0.7014], ["Al", 0.2643, 0.6009, 0.7422], ["O", 0.7113, 0.5608, 0.7046], ["O", 0.7559, 0.1525, 0.9608], ["O", 0.1884, 0.2624, 0.769], ["O", 0.7214, 0.4498, 0.9214], ["Al", 0.8791, 0.2401, 0.8335], ["O", 0.6619, 0.8338, 0.6614], ["O", 0.4057, 0.7751, 0.7368], ["O", 0.265, 0.1514, 0.9576], ["O", 0.9665, 0.5324, 0.9595], ["Al", 0.5886, 0.1308, 0.946], ["O", 0.6561, 0.9326, 0.7674], ["O", 0.5805, 0.2671, 0.9643], ["O", 0.0403, 0.6635, 0.7958], ["Al", 0.6218, 0.4132, 0.6816], ["O", 0.8814, 0.2149, 0.7576], ["Al", 0.5691, 0.7298, 0.872], ["O", 0.5626, 0.6503, 0.9063], ["Mg", 0.8297, 0.0137, 0.6814], ["O", 0.3851, 0.6823, 0.9586], ["Al", 0.5216, 0.6524, 0.9429], ["O", 0.8754, 0.4992, 0.7505], ["Al", 0.3395, 0.808, 0.9432], ["Al", 0.7934, 0.413, 0.8189], ["Al", 0.0354, 0.8852, 0.8825], ["Al", 0.9001, 0.478, 0.9239], ["O", 0.3215, 0.1577, 0.6618], ["Al", 0.4645, 0.8401, 0.7732], ["Al", 0.9302, 0.3794, 0.7419], ["O", 0.9839, 0.0003, 0.8635], ["O", 0.3351, 0.7041, 0.6647], ["Al", 0.6797, 0.7043, 0.685], ["O", 0.4405, 0.2197, 0.9132], ["O", 0.0287, 0.9987, 0.6593], ["O", 0.3683, 0.3657, 0.7171], ["O", 0.545, 0.0724, 0.661], ["O", 0.8862, 0.7428, 0.9579], ["O", 0.6478, 0.1439, 0.9101], ["O", 0.6938, 0.0517, 0.7075], ["Al", 0.0044, 0.1725, 0.7739], ["O", 0.5333, 0.4915, 0.6614], ["O", 0.6801, 0.9048, 0.8658], ["Al", 0.5265, 0.336, 0.7816], ["O", 0.473, 0.1327, 0.8416], ["Mg", 0.5944, 0.2425, 0.8782], ["O", 0.8471, 0.8101, 0.9011], ["O", 0.9318, 0.3326, 0.9147], ["O", 0.1512, 0.2098, 0.9105], ["O", 0.1269, 0.6981, 0.7202], ["O", 0.0218, 0.1757, 0.6989], ["Al", 0.159, 0.1548, 0.6813], ["Al", 0.8054, 0.161, 0.9231], ["O", 0.0225, 0.8546, 0.7081], ["O", 0.7184, 0.3604, 0.6588], ["Al", 0.0834, 0.3309, 0.8978], ["Mg", 0.7139, 0.5907, 0.8939], ["O", 0.175, 0.8883, 0.7572], ["O", 0.1913, 0.5031, 0.895], ["O", 0.5132, 0.4913, 0.9568], ["O", 0.845, 0.0296, 0.9175], ["Mg", 0.351, 0.4918, 0.6837], ["O", 0.097, 0.4841, 0.7592], ["O", 0.7862, 0.8527, 0.7091], ["O", 0.2325, 0.4905, 0.8144], ["O", 0.2191, 0.0921, 0.7137], ["Al", 0.9131, 0.8741, 0.7341], ["Al", 0.032, 0.6928, 0.7566], ["Al", 0.7632, 0.5584, 0.7408], ["O", 0.2828, 0.7054, 0.7869], ["Al", 0.1227, 0.1792, 0.9491], ["O", 0.1299, 0.3264, 0.9623], ["O", 0.9459, 0.4035, 0.8114], ["O", 0.9764, 0.0215, 0.9625], ["Al", 0.2647, 0.6656, 0.8805], ["O", 0.5941, 0.4754, 0.756], ["O", 0.6759, 0.8038, 0.958], ["O", 0.2205, 0.9536, 0.8158]]}, "definitions": "The barrier for holes is the channel's valence edge less the insulator's, and that for electrons is the insulator's conduction edge less the channel's. By our own rule, the glass's valence edge passes over one filled level for every 20 anions, which in oxides usually puts it 0.2 to 0.7 eV under the highest, and with nitrogen can put it further. Its conduction edge passes over up to as many empty levels that are spread over fewer than ten atoms.", "run_times": ["r²SCAN and HSE06 on the channel's crystal (4 atoms): 11 s on 16 vCPUs (Intel Xeon).", "melt, quench and vibrations of the glass with PET-MAD, 6 runs (125 atoms): 3,907 to 4,171 s each on 4 vCPUs (AMD EPYC).", "r²SCAN relaxation of the glass in the DFT code, 6 runs (125 atoms): 93 to 195 s each on 16 vCPUs (AMD EPYC).", "levels of the glass in the DFT code, once with HSE06 and twice with dielectric-dependent PBE0, 6 runs (125 atoms): 194 to 330 s each on 16 vCPUs (AMD EPYC).", "melt and quench of the insulator on the channel with PET-MAD, 10 runs (307 atoms): 733 to 1,926 s each on 16 vCPUs (AMD EPYC, Intel Xeon).", "r²SCAN relaxation of the stack in the DFT code, 10 runs (397 atoms): 263 to 582 s each on 16 vCPUs (AMD EPYC, Intel Xeon)."]}